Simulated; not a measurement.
{"property": "adsorption energy", "adsorbate": "CF", "adsorbate_name": "carbon monofluoride", "adsorbate_formula": "CF", "surface": "bare anatase TiO₂(101)", "series": ["Adsorption of CFx on bare anatase TiO₂(101), changing the number of F", "Adsorption of CF on bare oxides, changing the oxide"], "definition": "The energy of the slab with one adsorbate, less those of the relaxed clean slab and the free adsorbate, so that a negative one means binding. It has no zero-point, thermal or spin–orbit term.", "method": "Plane-wave PAW DFT, with a dipole correction and Gaussian smearing of 0.01 eV, extrapolated to none. r²SCAN+rVV10 relaxed the slabs at a cutoff of 570 eV with the Γ point. rev-vdW-DF2, RPBE-D3 and HSE06-D3 are self-consistent single points on those structures, at 510 eV. D3 is the dftd3 library's, with zero damping for RPBE and Becke–Johnson damping for HSE06. The free adsorbate is in a box, at Γ. The DFT code's cutoffs are the middle of a smooth edge, and its single points have its search for lower electronic states. Its runs with the adsorbate are spin-polarised, with the total moment held. This state may have a partly filled band, so it and the clean slab also had single points with a Γ-centred 3×3 mesh, with a free moment, which ended at 0.1 μB. Those raise its energy in r²SCAN+rVV10 by 0.07 eV (2% of the first value), and give the values here. The structures were relaxed on the first mesh, from which the levels, moments and other properties come too. The lowest few structures were ranked again on the denser mesh, which gives the other relaxed structures' energies.", "slab": "The slab was cut from the bulk crystal, with 4 corrugated layers, of which the lowest is held. Its back is bare and relaxed. Its cell has 96 O and 48 Ti, and one adsorbate on one side, which is 0.86 per nm².", "search": "The learned potential PET-MAD with D3 proposed poses from 80 starts and 24 further moves, and a second search proposed other sites for a product. DFT took a few steps in 13 trials, and went on to relax 4. The search was for the whole molecule, and didn't look for its reactions, whose products may lie much lower. Starts were put in contact, so a barrier may lie between the gas and a structure here.", "known_errors": "Against 25 measured energies of small molecules on bare MgO, TiO₂ and ZnO, r²SCAN+rVV10 passed our check. It missed them by 0.12 eV on average (20% of their mean), always binding too strongly, and changes between like cases by 0.08 eV (23%). The other methods' errors in the energies were 9% in rev-vdW-DF2, 17% in RPBE-D3, 24% in HSE06-D3 and 19% in ωB97M-V. None of those adsorbates had F, so this case counts as unchecked. In 76 adsorptions of molecules on silicon and, less often, its oxide and nitride, mostly weak ones, the mean differences from our values corrected to CCSD(T) were 8% (0.05 eV) for r²SCAN+rVV10, 10% for rev-vdW-DF2, 12% for ωB97M-V, 15% for RPBE-D3 and 17% for HSE06-D3. In 70 random cases, two searches that were at least as thorough as this one differed by over 0.05 eV in five (by up to 1.2 eV, or about 50%), and in a sixth only one of them found a minimum with the molecule whole. So a lower structure is missed in a few per cent or more. In 25 cases, 1.3 to 2 times the area moved the energy by 0.02 eV on average (1%), and 0.19 at most. In 27 cases on nine crystalline faces, a slab half as thick again moved it by 0.01 eV on average (1%) and 0.08 at most, but on rutile TiO₂(110) the thickness moved it by up to 0.3 eV (12%).", "doubts": ["Some of these results are doubtful; see the notes after them."], "adsorption_energy_eV": {"r²SCAN+rVV10": -3.05, "rev-vdW-DF2": -3.12, "RPBE-D3": -2.85, "HSE06-D3": null}, "why_null": {"HSE06-D3": "It was run only on the first mesh, which is too coarse for this state."}, "agreement": "The 3 functionals agree on the sign. They span 0.27 eV, or 9% of r²SCAN+rVV10's value.", "energy_from_the_free_adsorbate_on_the_first_mesh_which_is_too_coarse_eV": {"r²SCAN+rVV10": -3.12, "rev-vdW-DF2": -3.17, "RPBE-D3": -2.91, "HSE06-D3": -2.96}, "lower_product_from_another_start": {"about": "So in r²SCAN+rVV10 the whole adsorbate is at best metastable. The barrier to this wasn't calculated and may be high, and other products may lie lower.", "mesh": "This state may have a partly filled band, so it and the clean slab also had single points with a Γ-centred 3×3 mesh, with a free moment, which ended at 0.1 μB. Those raise its energy in r²SCAN+rVV10 by 0.07 eV (2% of the first value), and give the values here.", "binding": "It is split into CO (with O from the slab, bonded to the surface's Ti) and F (bonded to the surface's Ti). Within the adsorbate 1 C–F bond opened. Within the slab 2 Ti–O bonds opened.", "energy_from_the_same_zero_eV": {"r²SCAN+rVV10": -4.44, "rev-vdW-DF2": -4.46, "RPBE-D3": -4.25, "HSE06-D3": null}, "why_null": {"HSE06-D3": "It was run only on the first mesh, which is too coarse for this state."}, "the_same_on_the_first_mesh_which_is_too_coarse_eV": {"r²SCAN+rVV10": -4.51, "rev-vdW-DF2": -4.52, "RPBE-D3": -4.31, "HSE06-D3": -4.25}}, "in_r²SCAN+rVV10": {"geometry": {"about": "A bond here is a distance within 0.4 Å of the sum of two covalent radii, or 0.3 Å with H.", "binding": "Its C is bonded to 1 O and 1 Ti of the surface. Within the slab 1 Ti–O bond opened.", "bonds_to_the_surface": {"adsorbate C to surface O (which had bonds to 2 Ti)": {"ang": [1.23], "bond_index_ICOBI": [1.64]}, "adsorbate C to surface Ti (which had bonds to 6 O)": {"ang": [2.31], "bond_index_ICOBI": [0.45]}}, "height_of_its_lowest_C_over_the_outermost_O_ang": 0.36, "its_most_changed_bonds_free_and_adsorbed_ang": {"C–F": [[1.275, 1.341]]}, "largest_move_in_the_slab_but_for_H_ang": {"O": 1.21}, "shortest_distance_to_its_periodic_images_ang": 9.43}, "parts_of_the_energy_on_the_first_mesh_eV": {"straining_the_slab": 3.91, "straining_the_adsorbate": 0.09, "joining_the_two_in_those_shapes": -7.12}, "rVV10's_term_within_the_whole_eV": -0.13, "bader_charges_e": {"net_on_the_adsorbate's_atoms": 0.6, "at_its_closest_bonds_before_and_after": {"surface O (which had bonds to 2 Ti)": [-1.04, -1.22], "adsorbate C": [0.68, 1.27], "surface Ti (which had bonds to 6 O)": [2.33, 2.3]}}, "dipole_of_the_free_adsorbate_debye": 0.84, "shift_of_the_vacuum_level_on_adsorption_eV": -0.16, "moments_muB": {"free_adsorbate": 1.0, "clean_slab": 0.0, "slab_with_the_adsorbate": 1.0, "of_which_on_the_adsorbate_by_hirshfeld": 0.0, "largest_on_an_atom_of_the_slab": {"Ti": 0.05}}, "vibrations": {"about": "Harmonic and unscaled. The slab is fixed but for atoms bonded to the adsorbate (unless 6.5 or more times as heavy as their partner), so some modes are partly the slab's. The zero-point change is with all of it fixed. The adsorbed list has only modes with over 12% of their kinetic energy on the adsorbate. Modes against the surface are rough, and those under 100 cm⁻¹ aren't listed.", "free_per_cm": [1294], "adsorbed_per_cm": [1569, 1093, 755, 471, 298, 189, 140], "change_of_zero_point_energy_on_adsorption_eV": 0.14}, "other_relaxed_structures": [{"binding": "Its C is bonded to 1 O and 1 Ti of the surface. Within the slab 1 Ti–O bond opened.", "closest_bonds": ["adsorbate C to surface Ti (which had bonds to 5 O), 2.15 Å", "adsorbate C to surface O (which had bonds to 2 Ti), 1.22 Å"], "energy_from_the_same_zero_eV": -2.99}], "structure": {"about": "In Å, from the slab's nearest atom, with z along the outward normal.", "cell_ang": [[11.325, 0.0, 0.0], [0.0, 10.247, 0.0], [0.0, 0.0, 30.0]], "adsorbate": ["C 0.00 1.17 -0.38", "F -0.02 2.05 0.64"], "nearest_atoms_of_the_slab": ["O 0.00 0.00 0.00", "Ti 0.01 2.17 -2.45", "Ti 0.01 -0.96 -1.80", "O -1.87 2.38 -2.22", "O 0.01 0.24 -3.11", "O 1.88 2.38 -2.21", "O 0.01 3.92 -1.63", "O -1.89 -1.29 -1.58", "O 1.90 -1.29 -1.58", "O -3.75 0.82 -0.87", "O 3.76 0.82 -0.87", "Ti -1.92 4.38 -1.75", "Ti 1.93 4.37 -1.75"]}}, "orbital_levels_from_the_vacuum_eV": {"about": "A thin slab's edges differ from a thick crystal's, and may be those of either face. An empty level within 1.2 eV of the vacuum is left out.", "r²SCAN+rVV10": {"clean_slab_over_the_whole_zone": {"highest_filled": -7.73, "lowest_empty": -4.96}, "free_adsorbate": {"highest_filled": -5.08, "lowest_empty": -3.77}, "clean_slab_on_the_mesh": {"highest_filled": -7.85, "lowest_empty": -4.96}, "with_the_adsorbate_on_the_mesh": {"highest_filled": -4.96, "lowest_empty": -4.85, "shares_of_those_on_the_adsorbate": [0.01, 0.01]}}, "HSE06": {"clean_slab_over_the_whole_zone": {"highest_filled": -8.46, "lowest_empty": -4.55}, "free_adsorbate": {"highest_filled": -5.89, "lowest_empty": -3.22}, "clean_slab_on_the_mesh": {"highest_filled": -8.58, "lowest_empty": -4.55}, "with_the_adsorbate_on_the_mesh": {"highest_filled": -4.73, "lowest_empty": -4.44, "shares_of_those_on_the_adsorbate": [0.01, 0.0]}}}, "notes_on_the_results": {"doubts": ["In HSE06, the DFT code gave the warning gap_may_close for the slab with the adsorbate.", "Its unpaired spin is spread over the slab in r²SCAN+rVV10. A self-trapped state, which could be lower, above all in a hybrid, wasn't searched for.", "With the adsorbate the slab has little or no gap in r²SCAN+rVV10, so the energy may depend more than usual on the cell, the mesh and the functional.", "In the product from another start the highest filled level lies on the slab, and in HSE06 is 3.7 eV above that of the clean one, when both are counted from the vacuum on the slab's far side. That is close to the clean one's gap on the relaxations' mesh (4.0 eV), given that a transfer of charge also shifts the bands. So electrons have probably gone into the slab's conduction band. That energy may then depend more than usual on the coverage and the functional, and a self-trapped state, which could be lower, wasn't searched for."]}, "runs_below": "They are those on the slab with its adsorbate, and any that ran out of memory. The references' had like inputs, and are left out with their warnings. The first steps were stopped after six on purpose, which the DFT code can call a failure.", "run_times": ["search for poses with the learned potential PET-MAD-S 1.6.0 and D3 (146 atoms): 1,290 s on 16 vCPUs (AMD EPYC).", "r²SCAN+rVV10 first steps from several poses in the DFT code, 4 runs (146 atoms): 332 to 976 s each on 8 vCPUs (AMD EPYC, Intel Xeon).", "r²SCAN+rVV10 relaxation, 4 runs (146 atoms): 258 to 336 s each on 8 vCPUs (AMD EPYC, Intel Xeon).", "relaxations with a learned potential, and not DFT (146 atoms): 25 s on one shared H100.", "r²SCAN+rVV10 forces at displaced structures, for vibrations, in the DFT code (146 atoms): 2,051 s on 8 vCPUs (AMD EPYC).", "r²SCAN+rVV10 single point, 3 runs (146 atoms): 280 to 846 s each on 8 vCPUs (AMD EPYC, Intel Xeon).", "rev-vdW-DF2 and RPBE single points, 2 runs (146 atoms): 612 to 978 s each on 8 vCPUs (Intel Xeon).", "run in the DFT code that needed more memory, 3 runs: 889 to 2,348 s each on 8 vCPUs (Intel Xeon).", "HSE06 single point, 2 runs (146 atoms): 1,144 to 2,067 s each on 16 vCPUs (Intel Xeon).", "run in the DFT code that needed more memory: 19,189 s on 16 vCPUs (Intel Xeon).", "ωB97M-V single point (146 atoms): 11,517 s on 32 vCPUs (Intel Xeon).", "r²SCAN+rVV10 single point, 3 runs (146 atoms): 573 to 913 s each on 32 vCPUs (AMD EPYC, Intel Xeon).", "rev-vdW-DF2 single point, 2 runs (146 atoms): 258 to 313 s each on 32 vCPUs (AMD EPYC).", "RPBE single point, 2 runs (146 atoms): 358 to 370 s each on 32 vCPUs (AMD EPYC)."]}